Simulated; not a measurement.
{"formula": "C17H17O5P", "space_group": "P2_1", "property": "point defect", "of": {"defect": "O vacancy", "site": ["O", "2a", -0.0053, 0.2998, 0.8603]}, "method": {"name": "DD-RSH-CAM supercell at one k-point, with the atoms held where r²SCAN+rVV10 left them after a search in PBEsol, and corrected for its size", "program": "VASP 6.6.1, with our DFT code for the band gap and the permittivities, and pydefect 0.10.1 for the correction", "known_error": "Seven anion vacancies' levels were 0.2 eV from measured ones on average."}, "notes": ["Only the nearest neighbours are listed, so longer bonds may be left out.", "In our tests on nine oxides of Zn, Cd or main-group metals, DD-RSH-CAM's gap was always wider than the measured one, by 0.7 eV on average. So this gap may be too wide, and levels may lie nearer one edge or both than is given.", "The remaining notes are on the crystal's structure and ground state.", "In a crystal of molecules, the gap in r²SCAN+rVV10 was typically 35 to 45% narrower than by G₀W₀ in our tests."], "caution": "Some of these results are doubtful; see the notes after them.", "structure": {"cell": {"a": 10.508, "b": 7.091, "c": 10.513, "beta": 104.83}, "sites": [["C", "2a", -0.0013, 0, 0.1122], ["C", "2a", 0.0893, 0.4295, 0.2957], ["C", "2a", 0.2426, 0.234, 0.8383], ["C", "2a", 0.2674, 0.0178, 0.4404], ["C", "2a", 0.2665, 0.0518, 0.5701], ["C", "2a", 0.2988, 0.7681, 0.0264], ["C", "2a", 0.3022, 0.2576, 0.9821], ["C", "2a", 0.322, 0.7712, 0.902], ["C", "2a", 0.3322, 0.1409, 0.375], ["C", "2a", 0.3343, 0.2075, 0.6367], ["C", "2a", 0.3419, 0.2371, 0.7754], ["C", "2a", 0.3977, 0.2979, 0.4401], ["C", "2a", 0.4007, 0.3296, 0.5709], ["C", "2a", 0.4026, 0.7598, 0.1407], ["C", "2a", 0.4471, 0.2674, 0.9987], ["C", "2a", 0.4514, 0.7712, 0.8886], ["C", "2a", 0.4701, 0.2602, 0.8736], ["H", "2a", 0.0604, 0.5194, 0.9882], ["H", "2a", 0.0443, 0.5762, 0.8186], ["H", "2a", 0.0723, 0.709, 0.5241], ["H", "2a", 0.0752, 0.2955, 0.3402], ["H", "2a", 0.0983, 0.0504, 0.1208], ["H", "2a", 0.1012, 0.5277, 0.6061], ["H", "2a", 0.1402, 0.5265, 0.3726], ["H", "2a", 0.1441, 0.4105, 0.2217], ["H", "2a", 0.1984, 0.7693, 0.0355], ["H", "2a", 0.2155, 0.8958, 0.3904], ["H", "2a", 0.2169, 0.9543, 0.6207], ["H", "2a", 0.2403, 0.7717, 0.8148], ["H", "2a", 0.3296, 0.1178, 0.2725], ["H", "2a", 0.3825, 0.7506, 0.2366], ["H", "2a", 0.4468, 0.3962, 0.3893], ["H", "2a", 0.4506, 0.4524, 0.6213], ["H", "2a", 0.4706, 0.7724, 0.792], ["P", "2a", 0.0723, 0.2145, 0.7632], ["O", "2a", -0.0053, 0.2998, 0.8603], ["O", "2a", 0.0335, 0.2998, 0.6299], ["O", "2a", 0.0416, -0.0014, 0.7686], ["O", "2a", 0.1329, 0.656, 0.6017], ["O", "2a", 0.2458, 0.2683, 0.0695]], "relaxed_in": "r²SCAN+rVV10", "starting_structure": "a measured one from the Crystallography Open Database"}, "values": {"host_band_gap_eV": 4.44, "stable_charges": [0], "transition_levels": []}, "ground_state": {"method": "r²SCAN+rVV10", "program": "our DFT code", "energy_above_hull_meV_per_atom": 202, "magnetic_order": "none"}, "notes_on_the_results": {"notes": ["Charges from +2 to −2 were calculated, in a supercell of 160 atoms whose images lie 12.7 Å apart. There, at one mean-value k-point, away from Γ, VASP relaxed 15 defect structures with PBEsol, and then, with r²SCAN+rVV10, the best at each charge that the defect held. A relaxation stops, often at its first step in the second functional, once it is predicted to gain under 4 meV more in the first or 8 meV in the second, and that gain is counted. One that runs out of steps may have up to 50 meV left. The size correction (after Kumagai and Oba) uses a static permittivity of 3.1 to 4.1 by axis. Of three sites it is on the one that is lowest at a charge of 0, by 1.19 and 2.90 eV in PBEsol. Its other charges were started only there, and on another site its levels may differ. Of the five sites that O has, only three were calculated.", "VASP then ran DD-RSH-CAM on one of the defect's structures and on the perfect cell, with the atoms held. Those are the states that were stable in r²SCAN or might become so, and the hybrid hasn't tested any other charge. The valence-band top is the perfect cell's highest level, moved by r²SCAN's step from its k-point to the true top, and the gap of 4.4 eV is DD-RSH-CAM's by our DFT code. DD-RSH-CAM's share of exact exchange falls from 100% at short range to 35% at long range, which is the inverse of the crystal's electronic permittivity, and is half way between at 0.4 Å.", "The defect is neutral at every Fermi level, with no level found in the gap. No positive state was found to be stable in the gap. No negative state was found to be stable in the gap.", "Counting from the valence-band top, the study from r²SCAN+rVV10's energies, in HSE06's gap of 2.9 eV, has no level in the gap.", "At a charge of 0, one H atom nearby moves 1.1 Å towards the site, and then has 1 C at 1.09 Å, while one other H atom moves 0.9 Å towards the site, and one C and one P have formed a bond of 1.79 Å.", "At a charge of 0, DD-RSH-CAM leaves a force of 0.8 eV/Å, net of any in the perfect cell, on an atom, so that state might gain up to some tenths of an eV by relaxing.", "The remaining notes are on the crystal's structure and ground state.", "Its volume ends 8% smaller than in the measured structure from which it began. The calculation leaves out thermal and zero-point expansion."]}, "run_times": {"this_property": ["Our DFT code, r²SCAN DFPT permittivity and Born charges with their ground state (80 atoms, 24 k-points, further k-points of its own for the field's response): 59 s on 16 vCPUs (Intel Xeon).", "Our DFT code, RPA@r²SCAN dielectric matrix at one q-point with its ground state (80 atoms, 2 k-points, 3,159 empty bands, 100 eV screening cutoff): 4.3 min on 16 vCPUs (Intel Xeon).", "Our DFT code, DD-RSH-CAM single point (80 atoms, 18 k-points): 7.6 min on 32 vCPUs (Intel Xeon).", "Our DFT code, DD-RSH-CAM's screened stand-in single point with band energies (80 atoms, 18 k-points, bands at 3 k-points): 8.3 min on 32 vCPUs (Intel Xeon).", "Our DFT code, r²SCAN single point, 2 runs (80 atoms): 11 s (18 k-points) and 44 s (54 k-points) on 16 vCPUs.", "Our DFT code, r²SCAN single point with band energies, 3 runs (80 atoms): from 24 s (24 k-points, bands at 4 k-points) to 85 s (18 k-points, bands at 31 k-points) on 16 vCPUs (Intel Xeon), summing to 2.9 min.", "Our DFT code, HSE06 single point with band energies (80 atoms, 18 k-points, bands at 3 k-points): 5.3 min on 32 vCPUs (Intel Xeon).", "Our DFT code, r²SCAN DFPT Γ-point phonons, permittivity and Born charges with their ground state (80 atoms, 24 k-points, further k-points of its own for the field's response): 15 min on 16 vCPUs (Intel Xeon).", "pydefect, finite-size charge corrections, 10 runs: 1 to 2 s each on 4 vCPUs (AMD EPYC), summing to 15 s.", "Its runs, timed or not, include those on the perfect crystal, and the semilocal search for the defect's structures."]}}